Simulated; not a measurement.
{"formula": "NaInGe2O6", "space_group": "C2/c", "property": "electric field gradients and quadrupole couplings", "method": {"name": "r²SCAN", "program": "dft", "known_error": "In our tests on 74 crystals, 83 quadrupole couplings of various elements lay typically 10% from the measured ones, and within 25% four times in five, though small ones can be far off."}, "notes": ["The gradients are for atoms at rest. Vzz is the tensor's principal value of largest size. A coupling is the size of eQVzz/h, for the isotope's tabulated quadrupole moment Q (Stone, IAEA, INDC(NDS)-0833, 2021). A site's number counts its element's sites in the structure's order.", "Spin–orbit coupling is left out, which can move the gradients at and beside In. In our tests it moved some heavy elements' by next to nothing, and Bi's in Bi₂Se₃ by over half.", "The remaining notes are on the crystal's structure and ground state.", "The gap in r²SCAN is typically 20 to 30% too narrow, by our tests."], "values": {"sites": {"Na": {"Vzz_1e21_V_per_m2": 1.17, "asymmetry": 0.49, "isotope": "23Na", "quadrupole_coupling_size_MHz": 2.94, "highest_NQR_line_MHz": 1.52}, "In": {"Vzz_1e21_V_per_m2": -2.88, "asymmetry": 0.34, "Vzz_axis": "at 37° to its shortest bond (to O)", "isotope": "115In", "quadrupole_coupling_size_MHz": 53.8, "highest_NQR_line_MHz": 8.87}, "Ge": {"Vzz_1e21_V_per_m2": -7.59, "asymmetry": 0.19, "isotope": "73Ge", "quadrupole_coupling_size_MHz": 36.0, "highest_NQR_line_MHz": 5.98}, "O1": {"Vzz_1e21_V_per_m2": 8.88, "asymmetry": 0.72, "isotope": "17O", "quadrupole_coupling_size_MHz": 5.5, "highest_NQR_line_MHz": 1.52}, "O2": {"Vzz_1e21_V_per_m2": 11.7, "asymmetry": 0.47, "isotope": "17O", "quadrupole_coupling_size_MHz": 7.23, "highest_NQR_line_MHz": 2.09}, "O3": {"Vzz_1e21_V_per_m2": 10.8, "asymmetry": 0.3, "isotope": "17O", "quadrupole_coupling_size_MHz": 6.69, "highest_NQR_line_MHz": 1.97}}}, "structure": {"cell": {"a": 10.258, "b": 9.156, "c": 5.605, "beta": 107.2}, "sites": [["Na", "4e", 0, 0.1956, 0.25], ["In", "4e", 0, 0.6006, 0.25], ["Ge", "8f", 0.2089, 0.091, 0.7539], ["O", "8f", 0.1124, 0.4169, 0.1435], ["O", "8f", 0.1403, 0.0206, 0.9856], ["O", "8f", 0.1426, 0.2613, 0.6645]], "relaxed_in": "r²SCAN", "starting_structure": "a measured one from the Crystallography Open Database"}, "ground_state": {"method": "r²SCAN", "program": "dft", "energy_above_hull_meV_per_atom": 0, "magnetic_order": "none"}, "notes_on_the_results": {"notes": ["By Löwdin's projections, In's p orbital along the axis of Vzz holds 0.39 electrons, and the two across it 0.38 each on average. These counts move charge from anions to cations, so they compare only between sites with like neighbours, and to about 0.03 electron. In our tests an imbalance of under 0.2 electron followed the gradient poorly."]}, "run_times": {"this_property": ["r²SCAN single point with electric field gradients (20 atoms, 168 k-points): 10 s on 16 vCPUs (AMD EPYC).", "r²SCAN single point (20 atoms, 168 k-points): 13 s on 16 vCPUs (AMD EPYC).", "Together these used 6.1 vCPU-minutes."]}}